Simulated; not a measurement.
{"formula": "Ti6RhGa", "space_group": "Amm2", "property": "plasma frequency and Fermi velocity", "method": {"name": "r²SCAN", "program": "The DFT code and BoltzTraP2 26.3.1", "known_error": "In our tests on 28 metals, its plasma frequencies missed the measured ones by 13% in the median and were mostly too high, most of all in the magnets Fe and FeSn, at 1.7 and 2.6 times the measured."}, "notes": ["BoltzTraP2 interpolated the bands from 928 irreducible k-points. The sums over the Fermi surface are at 300 K, without spin–orbit coupling. The plasma frequency is Drude's, unscreened. All electrons are taken to have one mean free path λ, which isn't calculated. Correlations that make electrons heavier are left out.", "These are the figures of the magnetic order that is given, and can change much with that order.", "The remaining notes are on the crystal's structure and ground state.", "r²SCAN can give a metal moments that are too large, or that the real one lacks, and can choose the wrong order."], "values": {"plasma_frequency_eV": 1.45, "rms_fermi_velocity_1e5_m_per_s": 1.35, "resistivity_times_mean_free_path_1e-16_ohm_m2": 34.3, "lowest_plasma_frequency_eV": 1.19, "highest_plasma_frequency_eV": 1.69, "resistivity_times_mean_free_path_along_best_axis_1e-16_ohm_m2": 25.0, "resistivity_times_mean_free_path_along_worst_axis_1e-16_ohm_m2": 50.6}, "structure": {"cell": {"a": 4.502, "b": 6.265, "c": 9.224}, "sites": [["Ti", "2a", 0, 0, 0], ["Ti", "2b", 0.5, 0, 0.2328], ["Ti", "4d", 0, 0.2403, 0.7357], ["Ti", "4e", 0.5, 0.2243, 0.5064], ["Rh", "2a", 0, 0, 0.4694], ["Ga", "2b", 0.5, 0, 0.7781]], "relaxed_in": "r²SCAN", "starting_structure": "a calculated one from the Alexandria database"}, "ground_state": {"method": "r²SCAN", "program": "dft", "energy_above_hull_meV_per_atom": 78, "magnetic_order": "antiferromagnetic"}, "notes_on_the_results": {"notes": ["The plasma frequency is 1.69 eV along a, 1.41 along b and 1.19 along c, with a root mean square of 1.45. On their own k-mesh, these sums have 0.71 states per eV and atom at the Fermi level.", "The resistivity times λ is 25.0 × 10⁻¹⁶ Ω m² along a, 36.1 along b and 50.6 along c, with a harmonic mean of 34.3."]}, "run_times": {"this_property": ["r²SCAN single point with band energies, 8 runs (16 atoms, 336 k-points, spin-polarised): from 73 s (bands at 64 k-points) to 3.1 min (bands at 464 k-points) on 16 vCPUs, summing to 17 min.", "BoltzTraP2, band interpolation and Boltzmann transport, 4 runs (16 atoms): from 6 s (22 bands, 64 irreducible k-points) to 13 s (24 bands, 928 irreducible k-points) on 4 vCPUs (AMD EPYC), summing to 34 s.", "Together these used 4.5 vCPU-hours."]}}